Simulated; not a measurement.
{"formula": "C14H26N2O10", "space_group": "P1", "property": "effective masses", "method": {"name": "r²SCAN+rVV10 without spin–orbit coupling or phonons, as the bare bands' conductivity masses, averaged over each edge's carriers at 300 K", "program": "The DFT code and BoltzTraP2 26.3.1"}, "notes": ["A carrier's mass is the harmonic mean over directions.", "The distance to the next band is the least at one k-point, among the states within 0.1 eV of the edge.", "A density-of-states mass gives the effective density of states at 300 K, and can lie under the conductivity mass where a band isn't parabolic.", "Values are capped at 50 mₑ. A heavier mass is only rough, and the interpolation's noise can make it far too light.", "Coordinates of k are in the reciprocal axes of the conventional cell.", "The remaining notes are on the crystal's structure and ground state.", "In a crystal of molecules, the gap in r²SCAN+rVV10 was typically 35 to 45% narrower than by G₀W₀ in our tests."], "structure": {"cell": {"a": 5.803, "b": 7.497, "c": 10.626, "alpha": 69.17, "beta": 73.63, "gamma": 86.11}, "sites": [["C", "1a", 0, 0, 0], ["C", "1a", 0.0017, 0.9561, 0.6976], ["C", "1a", 0.188, 0.0521, 0.8592], ["C", "1a", 0.2089, 0.9341, 0.7643], ["C", "1a", 0.2173, 0.2934, 0.2377], ["C", "1a", 0.288, 0.6352, 0.1741], ["C", "1a", 0.332, 0.1024, 0.2575], ["C", "1a", 0.5228, 0.4016, 0.314], ["C", "1a", 0.5729, 0.8688, 0.3887], ["C", "1a", 0.6366, 0.2094, 0.336], ["C", "1a", 0.6797, 0.4288, 0.839], ["C", "1a", 0.6965, 0.5512, 0.6854], ["C", "1a", 0.8767, 0.4958, 0.5723], ["C", "1a", 0.88, 0.4743, 0.8926], ["H", "1a", 0.0854, 0.2947, 0.3337], ["H", "1a", 0.1065, 0.4877, 0.6739], ["H", "1a", 0.164, 0.2014, 0.8005], ["H", "1a", 0.1343, 0.3288, 0.1522], ["H", "1a", 0.2062, 0.7814, 0.8272], ["H", "1a", 0.1503, 0.6329, 0.2688], ["H", "1a", 0.1942, -0.0083, 0.2889], ["H", "1a", 0.2066, 0.6571, 0.0894], ["H", "1a", 0.3607, 0.049, 0.882], ["H", "1a", 0.3232, 0.0409, 0.4641], ["H", "1a", 0.3272, 0.4583, 0.8857], ["H", "1a", 0.3904, 0.4055, 0.409], ["H", "1a", 0.4272, 0.7446, 0.1434], ["H", "1a", 0.4333, 0.7568, 0.4286], ["H", "1a", 0.4633, 0.1009, 0.1613], ["H", "1a", 0.5592, -0.0307, 0.6978], ["H", "1a", 0.5342, 0.453, 0.109], ["H", "1a", 0.5211, 0.5456, 0.6685], ["H", "1a", 0.6726, 0.8482, 0.4649], ["H", "1a", 0.662, 0.5117, 0.2815], ["H", "1a", 0.6938, 0.8723, 0.2886], ["H", "1a", 0.699, 0.2775, 0.8475], ["H", "1a", 0.7138, 0.1736, 0.4239], ["H", "1a", 0.7365, 0.6998, 0.6688], ["H", "1a", 0.7732, 0.2083, 0.2417], ["H", "1a", 0.7878, 0.9113, 0.9204], ["O", "1a", 0.0425, -0.0082, 0.5696], ["O", "1a", 0.0375, 0.0356, 0.0962], ["O", "1a", 0.0927, 0.4965, 0.8098], ["O", "1a", 0.0995, 0.4718, 0.5819], ["O", "1a", 0.4247, -0.0115, 0.6555], ["O", "1a", 0.459, 0.4528, 0.9283], ["O", "1a", 0.7897, 0.9289, 0.7814], ["O", "1a", 0.7941, 0.9194, 0.0156], ["O", "1a", 0.8226, 0.4802, 0.4738], ["O", "1a", 0.8319, 0.482, 0.0117], ["N", "1a", 0.4003, 0.4465, 0.2011], ["N", "1a", 0.4567, 0.0554, 0.3694]], "relaxed_in": "r²SCAN+rVV10", "starting_structure": "a measured one from the Crystallography Open Database"}, "values": {"electron_mass_mₑ": 37, "electron_masses_by_direction_mₑ": {"at 15° from [101]": 22, "at 23° from [1−10]": 49, "at 13° from [11−1]": "over 50"}, "electron_density_of_states_mass_mₑ": 15, "effective_density_of_conduction_states_at_300_K_per_cm3": 1.5e+21, "conduction_bottom_at": "zone-boundary point k = (0.5, 0, 0)", "distance_to_the_next_conduction_band_eV": 0.16, "hole_mass_mₑ": 5.2, "hole_masses_by_direction_mₑ": {"along a": 1.9, "at 9° from b": 20, "at 8° from the normal to the ab plane": "over 50"}, "hole_density_of_states_mass_mₑ": 6.0, "effective_density_of_valence_states_at_300_K_per_cm3": 3.7e+20, "valence_top_at": "zone-boundary point k = (0.5, −0.5, 0)", "distance_to_the_next_valence_band_eV": 0.03}, "ground_state": {"method": "r²SCAN+rVV10", "program": "dft", "energy_above_hull_meV_per_atom": 146, "magnetic_order": "none"}, "notes_on_the_results": {"notes": ["Electrons, whose edge lies at the zone-boundary point k = (0.5, 0, 0): 21.9 mₑ at 15° from [101], 49.4 at 23° from [1−10] and 63 at 13° from [11−1], with a harmonic mean of 36.6. Their density-of-states mass, with all bands and valleys, is 15.4 mₑ. At the edge's own wavevector, the next band lies 0.24 eV higher. Among the states within 0.1 eV of the edge, that vertical distance falls to about 0.16 eV.", "Holes, whose edge lies at the zone-boundary point k = (0.5, −0.5, 0): 1.95 mₑ along a, 20.0 at 9° from b and 63 at 8° from the normal to the ab plane, with a harmonic mean of 5.19. Their density-of-states mass, with all bands and valleys, is 6.04 mₑ. At the edge's own wavevector, the next band lies 0.13 eV lower. Among the states within 0.1 eV of the edge, that vertical distance falls to about 0.03 eV.", "The remaining notes are on the crystal's structure and ground state.", "Its volume ends 7% smaller than in the measured structure from which it began. The calculation leaves out thermal and zero-point expansion."], "on_the_method": {"known_error": "We have no test on crystals of molecules or on bands as narrow as its electrons' and holes', whose masses depend strongly on the functional, and whose real carriers often hop as small polarons."}}, "run_times": {"this_property": ["r²SCAN+rVV10 single point with band energies, 6 runs (52 atoms, 36 k-points): from 19 s (bands at 1 k-point) to 86 s (bands at 320 k-points) on 16 vCPUs, summing to 5.1 min.", "BoltzTraP2, band interpolation and Boltzmann transport (52 atoms, 8 bands, 310 irreducible k-points): 6 s on 4 vCPUs (AMD EPYC).", "Together these used 81 vCPU-minutes."]}}